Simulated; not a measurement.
{"formula": "Fe5Rh4Pt", "space_group": "P4/mmm", "property": "relaxed structure and formation energy", "method": {"name": "r²SCAN", "program": "dft", "known_error": "On magnetic metals in our tests, it missed measured formation enthalpies by 0.08 eV per atom and volumes by 2% on average. Its competing phases and elements may have used any of our builds. Put on one zero, their energies agreed within 0.13 meV per atom in nine of ten, but about one magnetic run in fifty ended in another state."}, "notes": ["A learned potential took the relaxation's first steps, and DFT finished it. No distortion of lower symmetry was looked for, except any that an order of spins or orbitals brings, so the crystal may be unstable against one.", "The values with spin–orbit coupling rest on a further run, with no atom moved and the spins started along c. All the others leave it out.", "The hull is built from a list of measured and predicted phases of these elements, in the same method. Most of those were relaxed by a learned potential and then loosely by DFT, which in a few left the potential's cell as it was.", "In our tests the cohesive energies of 22 transition metals missed by 0.4 eV per atom on average, and a compound carries its elements' errors in proportion.", "The states at the Fermi level are averaged over about 0.1 eV.", "A label such as Fe1 counts that element's sites, in the structure's order.", "The formation energy is relative to ferromagnetic bcc Fe, fcc Rh and fcc Pt.", "Our list of phases has no other structure of this formula, so none was compared.", "r²SCAN puts the magnetic metals Cr, Fe and Co too low in energy beside many of their compounds, so one that has been made can seem unstable, most of all where that element is among its competing phases. In our tests, the formation energies of CoSb, Co₂P, Zr₂Co, HfCo₂, FeGe, FeSi and Cr₃Si lay about 0.1 to 0.2 eV per atom above measured ones, but those of Pt's alloys with Cr or Fe (CrPt₃, FePt, FePt₃ and Fe₃Pt) lay about as far below.", "The magnetic orders were compared without spin–orbit coupling, which is strong on Rh, and can change which is lowest.", "r²SCAN can give a metal moments that are too large, or that the real one lacks, and can choose the wrong order."], "structure": {"cell": {"a": 2.977, "c": 15.269}, "sites": [["Fe", "1a", 0, 0, 0], ["Fe", "2g", 0, 0, 0.1974], ["Fe", "2g", 0, 0, 0.3966], ["Rh", "2h", 0.5, 0.5, 0.0986], ["Rh", "2h", 0.5, 0.5, 0.2949], ["Pt", "1d", 0.5, 0.5, 0.5]], "relaxed_in": "r²SCAN", "before_relaxation": {"source": "a calculated one from the Alexandria database", "space_group": "P4/mmm", "cell": {"a": 3.097, "c": 14.226}, "sites": [["Fe", "1a", 0, 0, 0], ["Fe", "2g", 0, 0, 0.1984], ["Fe", "2g", 0, 0, 0.3949], ["Rh", "2h", 0.5, 0.5, 0.0996], ["Rh", "2h", 0.5, 0.5, 0.2984], ["Pt", "1d", 0.5, 0.5, 0.5]]}}, "values": {"formation_energy_eV_per_atom": -0.225, "energy_above_hull_meV_per_atom": 31, "cohesive_energy_eV_per_atom": 5.3, "band_gap_eV": 0.0, "states_at_fermi_level_per_eV_per_atom": 0.77, "unenhanced_sommerfeld_coefficient_mJ_per_K2_per_mol_of_atoms": 1.82, "density_g_per_cm3": 10.87, "volume_Å3_per_atom": 13.54, "magnetic_order": "antiferromagnetic", "kind_of_order_is_decided_in_this_method": true, "net_moment_μB_per_formula_unit": 0.0, "formation_energy_with_spin_orbit_eV_per_atom": -0.22, "band_gap_with_spin_orbit_eV": 0.0, "states_at_fermi_level_with_spin_orbit_per_eV_per_atom": 0.78, "dimensions_of_bonding": 3, "is_polar": false, "nearest_neighbours_Å": {"Fe–Rh": 2.58, "Fe–Pt": 2.63}, "neighbours": {"Fe1": "8 Rh at 2.59 Å and 6 Fe (4 at 2.98 and 2 at 3.01 Å)", "Fe2": "8 Rh (4 at 2.58 and 4 at 2.59 Å) and 6 Fe (4 at 2.98, 1 at 3.01 and 1 at 3.04 Å)", "Fe3": "4 Rh at 2.62 Å, 4 Pt at 2.63 Å and 5 Fe (4 at 2.98 and 1 at 3.04 Å)", "Rh1": "8 Fe at 2.59 Å and 6 Rh (4 at 2.98, 1 at 3.00 and 1 at 3.01 Å)", "Rh2": "8 Fe (4 at 2.58 and 4 at 2.62 Å) and 5 Rh (4 at 2.98 and 1 at 3.00 Å)", "Pt": "8 Fe at 2.63 Å and 4 Pt at 2.98 Å"}, "shortest_distances_of_other_pairs_Å": {"Rh–Pt": 3.13}, "lowest_mixture_of_other_formulas": [{"formula": "FeRh", "space_group": "Pm-3m", "share_of_atoms": 0.8, "formation_energy_eV_per_atom": -0.235, "structure_is_from": "the Materials Project"}, {"formula": "FePt", "space_group": "P4/mmm", "share_of_atoms": 0.2, "formation_energy_eV_per_atom": -0.341, "structure_is_from": "the Materials Project"}], "energy_above_that_mixture_meV_per_atom": 31}, "run_times": {"relaxation_and_ground_state": ["The learned potential PET-OMat, first guess at the structure, which DFT may not use (10 atoms): 11 s on 4 vCPUs (AMD EPYC).", "r²SCAN single point, 22 runs (10 atoms): from 15 s (324 k-points, light settings) to 37 s (324 k-points, spin-polarised, light settings) on 4 vCPUs, summing to 9.1 min.", "r²SCAN single point, 28 runs (spin-polarised): from 8 s (20 atoms, 162 k-points, light settings) to 88 s (40 atoms, 128 k-points, light settings) on 16 vCPUs, summing to 10 min.", "r²SCAN relaxation, 6 runs (spin-polarised): from 19 s to 35 s (both of those: 10 atoms, 288 k-points, 6 steps) on 16 vCPUs, summing to 2.5 min.", "r²SCAN single point with band energies (20 atoms, 338 k-points, bands at 126 k-points, spin-polarised): 52 s on 16 vCPUs (Intel Xeon).", "r²SCAN single point with density of states (20 atoms, 98 k-points, 784-point k-mesh for the density of states, spin-polarised): 32 s on 16 vCPUs (Intel Xeon).", "r²SCAN+SOC single point with density of states (20 atoms, 98 k-points, 784-point k-mesh for the density of states): 1.7 min on 16 vCPUs (AMD EPYC).", "Together these used 4.8 vCPU-hours."]}}